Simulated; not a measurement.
{"formula": "Sc6ZrS8", "space_group": "Fm-3m", "property": "band gap", "method": {"name": "HSE06, without phonons or spin–orbit coupling", "program": "dft", "known_error": "In our tests HSE06 closed several narrow gaps, of up to 0.3 eV, and an optical one of 0.75 eV. A zero can also be false where the real crystal has a lower symmetry."}, "notes": ["The calculation keeps the crystal's symmetry, so it could miss a gap that needs orbitals or charges to order, or atoms to pair."], "structure": {"cell": {"a": 10.374}, "sites": [["Sc", "24d", 0, 0.25, 0.25], ["Zr", "4a", 0, 0, 0], ["S", "8c", 0.25, 0.25, 0.25], ["S", "24e", 0.2533, 0, 0]], "relaxed_in": "r²SCAN", "starting_structure": "a calculated one from the Alexandria database"}, "values": {"band_gap_eV": 0.0}, "ground_state": {"method": "r²SCAN", "program": "dft", "energy_above_hull_meV_per_atom": 38, "band_gap_eV": 0.0, "magnetic_order": "none"}, "run_times": {"this_property": ["HSE06 single point with band energies (15 atoms, 4×4×4 k-mesh, bands at 6 k-points): 2.1 min on 16 vCPUs (AMD EPYC)."]}}